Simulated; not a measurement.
{"property": "adsorption energy", "adsorbate": "CH4", "adsorbate_name": "methane", "adsorbate_formula": "CH4", "surface": "bare Cu(110)", "series": ["Adsorption of the hydrides of C, N, O and F on bare Cu(110), changing the element", "Adsorption of CH4 on bare Cu, changing the face"], "definition": "The energy of the slab with one adsorbate, less those of the relaxed clean slab and the free adsorbate, so that a negative one means binding. It has no zero-point, thermal or spin–orbit term.", "method": "Plane-wave PAW DFT, with a dipole correction and Gaussian smearing of 0.2 eV, extrapolated to none. r²SCAN+rVV10 relaxed the slabs at a cutoff of 570 eV with a shifted 2×2 mesh, and their energies are single points with a shifted 4×4 mesh. rev-vdW-DF2 and vdW-DF2 each relaxed the lowest structure and its references again, with no search of its own (so a looser form may be lower in it) and with the slab scaled to its own lattice, at 510 eV (570 for vdW-DF2). The free adsorbate is in a box, at Γ with 0.01 eV of smearing. The DFT code's cutoffs are the middle of a smooth edge, and its single points have its search for lower electronic states. The slab's runs have no spin.", "slab": "The slab was cut from the bulk crystal, with 6 atomic layers. The lowest 2 are held at the bulk's places. Its cell has 72 Cu, and one adsorbate on one side, which is 0.93 per nm².", "search": "The learned potential PET-MAD with D3 and another learned potential proposed poses from 208 starts and 48 further moves. DFT took a few steps in 10 trials, and went on to relax 4. The search was for the whole molecule, and didn't look for its reactions, whose products may lie much lower. Starts were put in contact, so a barrier may lie between the gas and a structure here.", "known_errors": "Against 16 measured energies of NH₃ and small organic molecules on Cu, Ag, Au and Pt, r²SCAN+rVV10 failed our check. It missed them by 0.22 eV on average (31% of their mean), always binding too strongly, and changes between like cases by 0.22 eV (42%). The other methods' errors in the energies were 11% in rev-vdW-DF2, 34% in vdW-DF2 and 55% in RPBE (4 cases). Against the RPA on its own structures, on Cu, Ru, Mo and TiN, r²SCAN+rVV10 bound molecules more strongly by 0.42 eV on average (44%, in 38 cases), and atoms and radicals by 0.45 eV (12%, in 17). rev-vdW-DF2 did so by 21% and 13%. In 70 random cases, two searches that were at least as thorough as this one differed by over 0.05 eV in five (by up to 1.2 eV, or about 50%), and in a sixth only one of them found a minimum with the molecule whole. So a lower structure is missed in a few per cent or more. In 25 cases, 1.3 to 2 times the area moved the energy by 0.02 eV on average (1%), and 0.19 at most. On ten metallic faces two more held layers moved CO's and O's energies by 0.06 eV on average (2%), and by 0.13 at most.", "adsorption_energy_eV": {"r²SCAN+rVV10": -0.19, "rev-vdW-DF2": -0.11, "vdW-DF2": -0.12}, "agreement": "The 3 functionals agree on the sign. They span 0.08 eV, or 42% of r²SCAN+rVV10's value.", "in_r²SCAN+rVV10": {"geometry": {"about": "A bond here is a distance within 0.4 Å of the sum of two covalent radii, or 0.3 Å with H, and a partial one within about 0.7 Å.", "binding": "Its C is near enough to the surface's Cu for a long or partial bond.", "bonds_to_the_surface": {"adsorbate C (which had bonds to 4 H) to surface Cu": {"ang": [2.78], "bond_index_ICOBI": [0.02]}}, "height_of_its_lowest_C_over_the_outermost_Cu_ang": 2.8, "its_most_changed_bonds_free_and_adsorbed_ang": {"C–H": [[1.087, 1.095], [1.088, 1.095], [1.087, 1.089], [1.088, 1.089]]}, "largest_move_in_the_slab_but_for_H_ang": {"Cu": 0.02}, "shortest_distance_to_its_periodic_images_ang": 8.28}, "parts_of_the_energy_eV": {"straining_the_slab": 0.01, "straining_the_adsorbate": 0.01, "joining_the_two_in_those_shapes": -0.21}, "rVV10's_term_within_the_whole_eV": -0.12, "bader_charges_e": {"net_on_the_adsorbate's_atoms": -0.01, "at_its_closest_bonds_before_and_after": {"adsorbate C (which had bonds to 4 H)": [0.02, -0.03], "surface Cu": [0.0, 0.08]}}, "dipole_of_the_free_adsorbate_debye": 0.0, "work_function_clean_and_covered_eV": [4.53, 4.27], "d_band_centre_of_the_clean_site_from_the_fermi_level_eV": {"Cu": -2.43}, "vibrations": {"about": "Harmonic and unscaled. The slab is fixed. Modes against the surface are rough, and those under 100 cm⁻¹ aren't listed.", "free_per_cm": [3151, 3149, 3149, 3031, 1561, 1561, 1326, 1325, 1325], "adsorbed_per_cm": [3146, 3102, 3056, 2966, 1543, 1532, 1326, 1316, 1270, 136], "change_of_zero_point_energy_on_adsorption_eV": 0.0}, "other_relaxed_structures": [{"binding": "No atom of it is within bonding distance of the surface, and it has no ordinary hydrogen bond.", "energy_from_the_same_zero_eV": -0.19}], "structure": {"about": "In Å, from the slab's nearest atom, with z along the outward normal.", "cell_ang": [[10.07, 0.0, 0.0], [0.0, 10.681, 0.0], [0.0, 0.0, 23.0]], "adsorbate": ["C -0.01 0.01 2.78", "H 0.00 -0.90 2.16", "H -0.91 0.00 3.38", "H -0.01 0.91 2.16", "H 0.88 0.01 3.40"], "nearest_atoms_of_the_slab": ["Cu 0.00 0.00 0.00", "Cu 0.00 3.56 -0.03", "Cu 0.00 -3.57 -0.03", "Cu -2.53 0.00 -0.04", "Cu 2.53 0.00 -0.04", "Cu -1.26 1.78 -1.16", "Cu 1.26 -1.78 -1.16", "Cu -1.26 -1.78 -1.16", "Cu 1.26 1.78 -1.16", "Cu -2.52 3.56 -0.03"]}}, "as_the_other_functionals_relaxed_it": {"rev-vdW-DF2": {"lattice_longer_by_percent": 1.3, "binding": "No atom of it is within bonding distance of the surface, and it has no ordinary hydrogen bond.", "distance_from_its_H_to_Cu_ang": 2.71}, "vdW-DF2": {"lattice_longer_by_percent": 5.4, "binding": "No atom of it is within bonding distance of the surface, and it has no ordinary hydrogen bond.", "distance_from_its_H_to_Cu_ang": 3.06}}, "orbital_levels_from_the_vacuum_eV": {"about": "An empty level within 1.2 eV of the vacuum is left out.", "r²SCAN+rVV10": {"free_adsorbate": {"highest_filled": -9.78}}}, "runs_below": "They are those on the slab with its adsorbate, and any that ran out of memory. The references' had like inputs, and are left out with their warnings. The first steps were stopped after six on purpose, which the DFT code can call a failure.", "run_times": ["relaxations with a learned potential, and not DFT (77 atoms): 20 s on one shared H100.", "search for poses with the learned potential PET-MAD-S 1.6.0 and D3 (77 atoms): 1,378 s on 16 vCPUs (AMD EPYC).", "r²SCAN+rVV10 first steps from several poses in the DFT code, 3 runs (77 atoms): 865 to 1,886 s each on 8 vCPUs (Intel Xeon).", "r²SCAN+rVV10 relaxation, 3 runs (77 atoms): 65 to 349 s each on 8 vCPUs (AMD EPYC).", "r²SCAN+rVV10 forces at displaced structures, for vibrations, in the DFT code (77 atoms): 3,698 s on 8 vCPUs (Intel Xeon).", "r²SCAN+rVV10 single point, 2 runs (77 atoms): 267 to 1,963 s each on 16 vCPUs (AMD EPYC, Intel Xeon).", "rev-vdW-DF2 relaxation (77 atoms): 548 s on 8 vCPUs (Intel Xeon).", "rev-vdW-DF2 single point (77 atoms): 85 s on 16 vCPUs (AMD EPYC).", "vdW-DF2 relaxation (77 atoms): 2,048 s on 8 vCPUs (Intel Xeon).", "vdW-DF2 single point (77 atoms): 98 s on 16 vCPUs (AMD EPYC)."]}